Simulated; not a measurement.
{"formula": "CuNiPdO4", "space_group": "Imma", "property": "Bader charges", "method": {"name": "r²SCAN+U (U = 3 eV on Cu and 2.4 eV on Ni), with Bader's analysis of the density", "program": "our DFT code", "known_error": "In our tests on over 100 crystals, our DFT code's and VASP's mean charges of an element differed by 0.01 e in the median, and by about 0.3 e at most, in perchlorates, where our DFT code's match a calculation with all the electrons."}, "notes": ["Sites are numbered by element in the order of the structure's list, and are given only where an element's atoms differ by 0.05 e or more.", "A Bader charge is not an oxidation state: in a salt it's usually smaller, and in an alloy it also counts how the atoms share the space.", "Our own script averages the atoms' charges, and gives any maximum of the density on a bond between two like atoms of a non-metal or metalloid to those atoms.", "The remaining notes are on the crystal's structure and ground state.", "In our tests on ten oxides and oxychlorides of divalent Cu, the gap in r²SCAN with a U missed measured ones by 0.4 eV on average, and was from 1.0 too narrow to 0.4 too wide.", "r²SCAN+U can choose the wrong magnetic order, or give one to a crystal that really has none.", "Where Cu is beyond divalent, the gap and the moments can be false: r²SCAN with a U gave both to LaCuO₃, whose films are paramagnetic metals (Wang et al., arXiv:2504.07369, 2025)."], "caution": "The crystal's structure or ground state is in some doubt; see the notes after the results.", "values": {"mean_charges_e": {"Cu": 1.17, "Ni": 1.35, "Pd": 1.48, "O": -1.0}, "charges_of_unlike_sites_e": {"O1": -1.04, "O2": -0.96}, "mean_basin_volumes_Å3": {"Cu": 11.5, "Ni": 8.4, "Pd": 10.7, "O": 11.1}}, "structure": {"cell": {"a": 5.859, "b": 5.893, "c": 8.71}, "sites": [["Cu", "4e", 0, 0.25, 0.6455], ["Ni", "4c", 0.25, 0.25, 0.25], ["Pd", "4a", 0, 0, 0], ["O", "8h", 0, 0.0124, 0.2295], ["O", "8i", 0.233, 0.25, 0.0125]], "relaxed_in": "r²SCAN+U (U = 3 eV on Cu and 2.4 eV on Ni)", "starting_structure": "a calculated one from the Alexandria database"}, "ground_state": {"method": "r²SCAN+U", "program": "our DFT code", "energy_above_hull_meV_per_atom": 25, "magnetic_order": "antiferromagnetic", "kind_of_order_is_decided_in_this_method": false}, "notes_on_the_results": {"notes": ["The remaining notes are on the crystal's structure and ground state.", "The magnetic order is undecided, since the lowest states are too close to rank with confidence."]}, "run_times": {"this_property": ["Our DFT code, r²SCAN+U single point with Bader charges (28 atoms, 288 k-points, spin-polarised): 1.9 min on 16 vCPUs (AMD EPYC)."]}}